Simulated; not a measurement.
{"subject": "A step of wet etching: the Si–Si bond of SiH(SiH₃)F–SiH₃, attacked in water by NH₂O⁻, with 3 further water molecules", "context": "The cluster is a free molecule that stands for one site of silicon, with no lattice to hold it. The etchant is met in alkalis with hydroxylamine. Clusters and etchants are crossed systematically, so this needn't be a workable etch, and one step's rate isn't a film's etch rate.", "cluster_smiles": "F[SiH:1]([SiH3])[SiH3:2]", "etchant_smiles": "[O-:3]N", "numbered_atoms": "1 is the centre, 2 leaves it, and 3 or an atom like it attacks. Protons on N, O, S and halogens are free to move, so the names are of the starting forms.", "total_charge": -1, "method": {"search": "A learned potential (OrbMol-v2), with a correction for the solvent that we fitted to DFT, searched at random for the complexes, intermediates and saddles, with protons passing directly or by way of the other molecules. It kept only paths on which the named etchant breaks the named bond, though a water may bind the centre too, and which leave the cluster's other bonds whole. So an attack by another of the molecules, on another bond or on a capping group may be faster. Most of that search ran on a quicker network that we taught to copy the potential, which then refined the lowest. All structures are closed shells, so no path by way of radicals, or of the solid's own electrons and holes, was searched.", "structures_and_vibrations": "B3LYP-D4 in PySCF, in a C-PCM continuum of water with SMD's radii (but at least 2 Å for metals), then converged the lowest candidates, followed each saddle downhill to both its ends by relaxations in short steps, and gave the vibrations, by differences of its forces. Its basis is def2-SVP on H to F, and def2-TZVP on heavier atoms without the main groups' f functions, with diffuse functions on N, chalcogens and halogens. Every structure, vibration and energy here is from DFT or beyond. ", "energies": "Final energies are single points by PySCF, in the def2-TZVPD basis with density fitting, in SMD's continuum of water at 25 °C, with SMD18's radii for Br and I and at least 2 Å for each metal. Elements past Kr have def2's scalar-relativistic core potentials, and there is no other relativity, no spin–orbit coupling and no counterpoise correction. The second continuum is C-PCM, with 1.2 times the van der Waals radii (1.32 Å for H, and at least 2.4 Å for metals) and no surface tensions. The values in a vacuum are on the same structures. There most ions with two or more negative charges don't bind their last electrons, which only the basis holds in. CCSD(T) is a composite estimate of its basis limit in a vacuum, with ωB97M-V's solvation energy added: Hartree–Fock in quadruple zeta, MP2's correlation extrapolated from triple and quadruple zeta (both by PySCF), and Psi4's DLPNO-CCSD(T) less its local MP2 in triple zeta, with its normal cut-offs, but for a tight one on pairs and looser ones on triples. The bases are jun-cc-pV(n+d)Z for H, B to F and Al to Cl, cc-pwCVnZ for the d block, and aug-cc-pwCVnZ less its highest diffuse shell for the heavier p block, with core potentials from Cu on. The d block's outer cores and the heavier p block's d shells are correlated, and other cores are frozen. On 14 small reactions of ours, the local approximation was 0.014 eV (0.6% of their mean size) from canonical CCSD(T) on average, and at most 0.04 eV (3%), and bound every complex a little too weakly.", "charges_and_bond_orders": "Charges, Wiberg's bond orders (both in intrinsic atomic orbitals) and frontier levels are ωB97M-V's in SMD. Atoms are numbered by their lines in that point's own structure, and angles are in degrees.", "free_energies": "A free energy adds to each method's energy the zero-point and thermal terms of a rigid rotor and harmonic oscillator, with Grimme's free-rotor entropy for soft modes, at 1 mol/L. Each state is the lowest arrangement that was found for it, with no symmetry number or entropy of conformers, so values are for one bond. Changes of conformer and of hydrogen bonds, the moves of protons away from an intermediate's centre or within the reactants' and products' complexes, and a metal's uptake of water are all taken to be fast.", "barriers_and_rates": "The barrier is the largest rise in free energy along the path, from the separate reactants, their complex, or any intermediate that is reached before that rise's top. B3LYP-D4, with estimated thermal terms, judges which minima off the path are so reached. But where such a minimum seemed deep enough to raise the barrier, and its way in lay within about 30 kJ/mol of that top, ωB97M-V at 25 °C settles it for all methods. Every method's barrier is along the path that is lowest by ωB97M-V, which needn't be its own lowest. Rates are Eyring's, with no tunnelling or recrossing. The continuum is that of pure water at 25 °C at every temperature, which is a rough stand-in for a hot or concentrated bath, and its own entropy is counted in the energy. Bringing molecules together costs a gas's entropy here, so a barrier from the separate reactants probably grows too fast with temperature, by roughly 15 kJ/mol in 100 K, and these rates give no reliable activation energy."}, "known_errors": "These calculations missed their check against measurements, in every method. On 31 measured rates of molecules in water, ωB97M-V's barriers are 13 kJ/mol (17%) off on average, which is over a hundredfold in rate. It orders 49 of 53 clearly different pairs of molecules' rates rightly, but its differences are about as far off as the measured ones are large. Against 19 etch rates of Si, Ge and their compounds, each taken as one site's barrier, it's 27 kJ/mol (30%) off, and orders only 16 of 21 clear pairs rightly, so it doesn't predict selectivities. Its 22 activation energies are 30 kJ/mol (51%) too low on average. No molecule tested an oxidation, fluoride's attack on Si, or any bond of Si or Ge but Si–O, and nothing tested HfO₂, ZrO₂, a low-k film or any III–V compound but AlN. For Si–Si and Si–H bonds, ωB97M-V's barriers are 4 kJ/mol (5%) off on average against five etch rates of silicon, in baths with no oxidant. In our own tests, three new searches in place of the one, with an earlier and less thorough way of following them up, moved 102 barriers by 4 kJ/mol (6%) on average, 13 of them by over 10, and by at most 26. Converging and vibrating the structures again in a triple-zeta basis on every atom moved 21 smaller cases' barriers by 1.2 kJ/mol (1.4%) on average, and by at most 4. The forces leave out the grid's response. Adding it, on a finer grid, moved 34 structures' free energies by 0.3 kJ/mol on average (0.4% of a typical barrier), and by at most 3.", "separate_reactants": {"about": "The zero of every level is the cluster alone at 1 mol/L, and the etchant together with its waters at 1 mol/L, each in the continuum. The etchant's waters are arranged as in a further search, for forms with fewer hydrogen bonds, whose softer vibrations lower the free energy. ", "cluster": {"centre": "Si2", "centre's_charge": 0.74, "centre's_neighbours": [{"atoms": "Si2–Si4", "group": "SiH₃, which leaves", "length_ang": 2.352, "bond_order": 0.97, "charge": 0.37}, {"atoms": "Si2–F1", "group": "F", "length_ang": 1.648, "bond_order": 0.59, "charge": -0.6, "hydrogen_bonds_accepted": 0, "angle_from_the_leaving_atom": 108}, {"atoms": "Si2–Si3", "group": "SiH₃", "length_ang": 2.352, "bond_order": 0.97, "charge": 0.37, "angle_from_the_leaving_atom": 114}, {"atoms": "Si2–H5", "group": "H", "length_ang": 1.486, "bond_order": 0.92, "charge": -0.14, "angle_from_the_leaving_atom": 110}], "highest_filled_eV": -9.706, "lowest_empty_eV": 0.716}, "etchant_with_its_waters": {"molecules": "H₂NO⁻ + 3 H₂O", "highest_filled_eV": -8.154, "imaginary_modes_counted_as_real_per_cm": ["20i"]}}, "mechanism": "associative: the centre takes a new group, and the bond breaks afterwards", "lowest_path_found": [{"point": "the reactants' complex", "molecules": "Si₃H₇F + H₃NO + OH⁻ + 2 H₂O", "free_energy_at_25_C_kJ_per_mol": {"ωB97M-V": 28.6, "PBE0-D3(BJ)": 29.6, "r²SCAN-D4": 28.2, "LC-ωPBE-D3(BJ)": 30.5, "CCSD(T)": 37.7, "ωB97M-V in C-PCM": 33.9}, "energy_without_thermal_terms_by_ωB97M-V_kJ_per_mol": -40.1, "centre": "Si2", "centre's_charge": 0.72, "centre's_neighbours": [{"atoms": "Si2–Si4", "group": "SiH₃, which leaves", "length_ang": 2.346, "bond_order": 0.97, "charge": 0.37}, {"atoms": "Si2–F1", "group": "F", "length_ang": 1.671, "bond_order": 0.54, "charge": -0.62, "hydrogen_bonds_accepted": 0, "angle_from_the_leaving_atom": 105}, {"atoms": "Si2–Si3", "group": "SiH₃", "length_ang": 2.348, "bond_order": 0.97, "charge": 0.37, "angle_from_the_leaving_atom": 117}, {"atoms": "Si2–H10", "group": "H", "length_ang": 1.482, "bond_order": 0.92, "charge": -0.15, "angle_from_the_leaving_atom": 113}]}, {"point": "held point 1", "what": "No lower saddle was found for this part, in which Si2–O5 forms. In its place this is the structure relaxed with Si2–O5 held apart, from which DFT falls to the bonded side when it's let go.", "force_left_on_that_bond_eV_per_ang": 0.06, "free_energy_at_25_C_kJ_per_mol": {"ωB97M-V": 36.3, "PBE0-D3(BJ)": 35.9, "r²SCAN-D4": 34.5, "LC-ωPBE-D3(BJ)": 37.6, "CCSD(T)": 39.3, "ωB97M-V in C-PCM": 43.9}, "energy_without_thermal_terms_by_ωB97M-V_kJ_per_mol": -24.8, "centre": "Si2", "centre's_charge": 0.73, "centre's_neighbours": [{"atoms": "Si2–Si4", "group": "SiH₃, which leaves", "length_ang": 2.353, "bond_order": 0.97, "charge": 0.36}, {"atoms": "Si2–F1", "group": "F", "length_ang": 1.651, "bond_order": 0.59, "charge": -0.6, "hydrogen_bonds_accepted": 0, "angle_from_the_leaving_atom": 107}, {"atoms": "Si2–Si3", "group": "SiH₃", "length_ang": 2.353, "bond_order": 0.97, "charge": 0.36, "angle_from_the_leaving_atom": 111}, {"atoms": "Si2–O5", "group": "O(N)", "length_ang": 3.768, "bond_order": 0, "charge": -0.71, "hydrogen_bonds_accepted": 2, "angle_from_the_leaving_atom": 81}, {"atoms": "Si2–H10", "group": "H", "length_ang": 1.483, "bond_order": 0.92, "charge": -0.14, "angle_from_the_leaving_atom": 113}]}, {"point": "intermediate 1", "what": "an adduct", "molecules": "Si₃H₉NOF⁻ + 3 H₂O", "free_energy_at_25_C_kJ_per_mol": {"ωB97M-V": -32.8, "PBE0-D3(BJ)": -27.6, "r²SCAN-D4": -27.4, "LC-ωPBE-D3(BJ)": -27.7, "CCSD(T)": -24.5, "ωB97M-V in C-PCM": -35.6}, "energy_without_thermal_terms_by_ωB97M-V_kJ_per_mol": -108.5, "centre": "Si2", "centre's_charge": 0.77, "centre's_neighbours": [{"atoms": "Si2–Si4", "group": "SiH₃, which leaves", "length_ang": 2.359, "bond_order": 0.93, "charge": 0.33}, {"atoms": "Si2–F1", "group": "F", "length_ang": 1.797, "bond_order": 0.39, "charge": -0.69, "hydrogen_bonds_accepted": 0, "angle_from_the_leaving_atom": 88}, {"atoms": "Si2–Si3", "group": "SiH₃", "length_ang": 2.361, "bond_order": 0.94, "charge": 0.3, "angle_from_the_leaving_atom": 119}, {"atoms": "Si2–O5", "group": "O(N)", "length_ang": 1.858, "bond_order": 0.47, "charge": -0.64, "hydrogen_bonds_accepted": 1, "angle_from_the_leaving_atom": 89}, {"atoms": "Si2–H10", "group": "H", "length_ang": 1.496, "bond_order": 0.89, "charge": -0.19, "angle_from_the_leaving_atom": 123}]}, {"point": "held point 2", "what": "No lower saddle was found for this part, in which Si2–Si4 breaks. In its place this is the structure relaxed with Si2–Si4 held apart, from which DFT falls to the bonded side when it's let go.", "force_left_on_that_bond_eV_per_ang": 0.13, "free_energy_at_25_C_kJ_per_mol": {"ωB97M-V": 13.2, "PBE0-D3(BJ)": 29.1, "r²SCAN-D4": 27.4, "LC-ωPBE-D3(BJ)": 39.5, "CCSD(T)": 23.1, "ωB97M-V in C-PCM": 5.5}, "energy_without_thermal_terms_by_ωB97M-V_kJ_per_mol": -52.3, "centre": "Si2", "centre's_charge": 1.24, "centre's_neighbours": [{"atoms": "Si2–Si4", "group": "SiH₃, which leaves", "length_ang": 3.816, "bond_order": 0.06, "charge": -0.3}, {"atoms": "Si2–F1", "group": "F", "length_ang": 1.64, "bond_order": 0.59, "charge": -0.6, "hydrogen_bonds_accepted": 0, "angle_from_the_leaving_atom": 163}, {"atoms": "Si2–Si3", "group": "SiH₃", "length_ang": 2.345, "bond_order": 0.95, "charge": 0.33, "angle_from_the_leaving_atom": 69}, {"atoms": "Si2–O5", "group": "O(N)", "length_ang": 1.666, "bond_order": 0.71, "charge": -0.63, "hydrogen_bonds_accepted": 1, "angle_from_the_leaving_atom": 90}, {"atoms": "Si2–H10", "group": "H", "length_ang": 1.474, "bond_order": 0.89, "charge": -0.17, "angle_from_the_leaving_atom": 67}]}, {"point": "intermediate 2", "what": "an intermediate with the bond broken and a new group on the centre", "molecules": "Si₂H₆NOF + SiH₃⁻ + 3 H₂O", "free_energy_at_25_C_kJ_per_mol": {"ωB97M-V": 10.4, "PBE0-D3(BJ)": 21.3, "r²SCAN-D4": 22.4, "LC-ωPBE-D3(BJ)": 29.8, "CCSD(T)": 22.5, "ωB97M-V in C-PCM": 10.9}, "energy_without_thermal_terms_by_ωB97M-V_kJ_per_mol": -55.4, "centre": "Si2", "centre's_charge": 1.18, "centre's_neighbours": [{"atoms": "Si2–Si4", "group": "SiH₃, which leaves", "length_ang": 3.252, "bond_order": 0.18, "charge": -0.23}, {"atoms": "Si2–F1", "group": "F", "length_ang": 1.655, "bond_order": 0.56, "charge": -0.61, "hydrogen_bonds_accepted": 0, "angle_from_the_leaving_atom": 164}, {"atoms": "Si2–Si3", "group": "SiH₃", "length_ang": 2.335, "bond_order": 0.95, "charge": 0.32, "angle_from_the_leaving_atom": 75}, {"atoms": "Si2–O5", "group": "O(N)", "length_ang": 1.678, "bond_order": 0.7, "charge": -0.62, "hydrogen_bonds_accepted": 1, "angle_from_the_leaving_atom": 91}, {"atoms": "Si2–H10", "group": "H", "length_ang": 1.473, "bond_order": 0.89, "charge": -0.16, "angle_from_the_leaving_atom": 66}]}, {"point": "saddle 1", "what": "Between the two ends of its descents, Si2–O8 forms.", "unstable_mode_per_cm": "51i", "that_mode_mostly_changes": ["Si2–O8"], "free_energy_at_25_C_kJ_per_mol": {"ωB97M-V": 20.2, "PBE0-D3(BJ)": 33.5, "r²SCAN-D4": 31.4, "LC-ωPBE-D3(BJ)": 45.7, "CCSD(T)": 30.1, "ωB97M-V in C-PCM": 14.4}, "energy_without_thermal_terms_by_ωB97M-V_kJ_per_mol": -42.6, "centre": "Si2", "centre's_charge": 1.25, "centre's_neighbours": [{"atoms": "Si2–Si4", "group": "SiH₃, which leaves", "length_ang": 5.293, "bond_order": 0, "charge": -0.33}, {"atoms": "Si2–F1", "group": "F", "length_ang": 1.637, "bond_order": 0.6, "charge": -0.6, "hydrogen_bonds_accepted": 0, "angle_from_the_leaving_atom": 139}, {"atoms": "Si2–Si3", "group": "SiH₃", "length_ang": 2.347, "bond_order": 0.95, "charge": 0.36, "angle_from_the_leaving_atom": 98}, {"atoms": "Si2–O5", "group": "O(N)", "length_ang": 1.657, "bond_order": 0.75, "charge": -0.65, "hydrogen_bonds_accepted": 0, "angle_from_the_leaving_atom": 34}, {"atoms": "Si2–O8", "group": "OH₂", "length_ang": 3.348, "bond_order": 0, "charge": -0.85, "hydrogen_bonds_accepted": 0, "angle_from_the_leaving_atom": 40}, {"atoms": "Si2–H10", "group": "H", "length_ang": 1.472, "bond_order": 0.89, "charge": -0.18, "angle_from_the_leaving_atom": 89}]}, {"point": "intermediate 3", "what": "an intermediate with the bond broken and a new group on the centre", "molecules": "Si₂H₈NO₂F + SiH₃⁻ + 2 H₂O", "free_energy_at_25_C_kJ_per_mol": {"ωB97M-V": 20.0, "PBE0-D3(BJ)": 29.7, "r²SCAN-D4": 23.2, "LC-ωPBE-D3(BJ)": 39.5, "CCSD(T)": 36.2, "ωB97M-V in C-PCM": 12.5}, "energy_without_thermal_terms_by_ωB97M-V_kJ_per_mol": -52.2, "centre": "Si2", "centre's_charge": 1.25, "centre's_neighbours": [{"atoms": "Si2–Si4", "group": "SiH₃, which leaves", "length_ang": 4.408, "bond_order": 0, "charge": -0.23}, {"atoms": "Si2–F1", "group": "F", "length_ang": 1.727, "bond_order": 0.46, "charge": -0.66, "hydrogen_bonds_accepted": 0, "angle_from_the_leaving_atom": 138}, {"atoms": "Si2–Si3", "group": "SiH₃", "length_ang": 2.354, "bond_order": 0.92, "charge": 0.29, "angle_from_the_leaving_atom": 132}, {"atoms": "Si2–O5", "group": "O(N)", "length_ang": 1.702, "bond_order": 0.67, "charge": -0.65, "hydrogen_bonds_accepted": 0, "angle_from_the_leaving_atom": 72}, {"atoms": "Si2–O8", "group": "OH₂", "length_ang": 1.934, "bond_order": 0.4, "charge": -0.74, "hydrogen_bonds_accepted": 0, "angle_from_the_leaving_atom": 41}, {"atoms": "Si2–H10", "group": "H", "length_ang": 1.48, "bond_order": 0.86, "charge": -0.21, "angle_from_the_leaving_atom": 66}]}, {"point": "saddle 2", "what": "Between the two ends of its descents, H21 moves from O8 to Si4.", "unstable_mode_per_cm": "596i", "that_mode_mostly_changes": ["Si4–H21", "O8–H21"], "free_energy_at_25_C_kJ_per_mol": {"ωB97M-V": 16.7, "PBE0-D3(BJ)": 25.5, "r²SCAN-D4": 15.4, "LC-ωPBE-D3(BJ)": 34.4, "CCSD(T)": 32.9, "ωB97M-V in C-PCM": 8.2}, "energy_without_thermal_terms_by_ωB97M-V_kJ_per_mol": -47.1, "note": "By ωB97M-V, with the thermal terms, it lies under a neighbouring minimum, and so is no barrier from that side.", "centre": "Si2", "centre's_charge": 1.25, "centre's_neighbours": [{"atoms": "Si2–Si4", "group": "SiH₃, which leaves", "length_ang": 4.319, "bond_order": 0, "charge": -0.12}, {"atoms": "Si2–F1", "group": "F", "length_ang": 1.741, "bond_order": 0.45, "charge": -0.67, "hydrogen_bonds_accepted": 0, "angle_from_the_leaving_atom": 139}, {"atoms": "Si2–Si3", "group": "SiH₃", "length_ang": 2.356, "bond_order": 0.91, "charge": 0.29, "angle_from_the_leaving_atom": 132}, {"atoms": "Si2–O5", "group": "O(N)", "length_ang": 1.708, "bond_order": 0.66, "charge": -0.65, "hydrogen_bonds_accepted": 0, "angle_from_the_leaving_atom": 76}, {"atoms": "Si2–O8", "group": "OH₂", "length_ang": 1.879, "bond_order": 0.45, "charge": -0.77, "hydrogen_bonds_accepted": 0, "angle_from_the_leaving_atom": 39}, {"atoms": "Si2–H10", "group": "H", "length_ang": 1.482, "bond_order": 0.86, "charge": -0.22, "angle_from_the_leaving_atom": 65}], "other_changing_bonds": [{"atoms": "Si4–H21", "length_ang": 1.967, "bond_order": 0.42}, {"atoms": "O8–H21", "length_ang": 1.14, "bond_order": 0.49}], "other_imaginary_modes_counted_as_real_per_cm": ["18i"]}, {"point": "the products' complex", "molecules": "Si₂H₇NO₂F⁻ + SiH₄ + 2 H₂O", "free_energy_at_25_C_kJ_per_mol": {"ωB97M-V": -132.5, "PBE0-D3(BJ)": -102.5, "r²SCAN-D4": -117.5, "LC-ωPBE-D3(BJ)": -115.0, "CCSD(T)": -122.0, "ωB97M-V in C-PCM": -135.0}, "energy_without_thermal_terms_by_ωB97M-V_kJ_per_mol": -199.3, "centre": "Si2", "centre's_charge": 1.27, "centre's_neighbours": [{"atoms": "Si2–Si4", "group": "SiH₄, which leaves", "length_ang": 4.378, "bond_order": 0, "charge": 0.57}, {"atoms": "Si2–F1", "group": "F", "length_ang": 1.769, "bond_order": 0.43, "charge": -0.68, "hydrogen_bonds_accepted": 0}, {"atoms": "Si2–Si3", "group": "SiH₃", "length_ang": 2.364, "bond_order": 0.88, "charge": 0.26}, {"atoms": "Si2–O5", "group": "O(N)", "length_ang": 1.805, "bond_order": 0.51, "charge": -0.64, "hydrogen_bonds_accepted": 1}, {"atoms": "Si2–O8", "group": "OH", "length_ang": 1.695, "bond_order": 0.69, "charge": -0.92, "hydrogen_bonds_accepted": 0}, {"atoms": "Si2–H10", "group": "H", "length_ang": 1.497, "bond_order": 0.83, "charge": -0.25}], "imaginary_modes_counted_as_real_per_cm": ["14i"]}], "barrier": {"at_25_C_kJ_per_mol": {"ωB97M-V": 53.0, "PBE0-D3(BJ)": 61.0, "r²SCAN-D4": 58.8, "LC-ωPBE-D3(BJ)": 73.5, "CCSD(T)": 60.6, "ωB97M-V in C-PCM": 50.0}, "range_over_the_methods_kJ_per_mol": 23.5, "that_range_as_percent_of_ωB97M-V's_barrier": 44, "by_ωB97M-V_it_runs": "from intermediate 1 to saddle 1", "its_parts_by_ωB97M-V_kJ_per_mol": {"energy_in_a_vacuum": 79.0, "the_continuum": -13.1, "zero_point_energy": -8.7, "thermal_enthalpy": 1.9, "minus_T_times_entropy": -6.2}, "the_same_rise_by_the_structures'_B3LYP-D4_kJ_per_mol": 61.6}, "rates": [{"celsius": 25, "barrier_by_ωB97M-V_kJ_per_mol": 53.0, "log10_of_the_rate_per_second_with_1_mol_per_L_of_etchant": {"ωB97M-V": 3.5, "PBE0-D3(BJ)": 2.1, "r²SCAN-D4": 2.5, "LC-ωPBE-D3(BJ)": -0.1, "CCSD(T)": 2.2, "ωB97M-V in C-PCM": 4.0}}, {"celsius": 80, "barrier_by_ωB97M-V_kJ_per_mol": 53.4, "log10_of_the_rate_per_second_with_1_mol_per_L_of_etchant": {"ωB97M-V": 5.0, "PBE0-D3(BJ)": 3.9, "r²SCAN-D4": 4.3, "LC-ωPBE-D3(BJ)": 2.1, "CCSD(T)": 3.8, "ωB97M-V in C-PCM": 4.8}}], "another_path": {"mechanism": "associative: the centre takes a new group, and the bond breaks afterwards", "points": ["the reactants' complex", "held point 1", "intermediate 1", "held point 2", "intermediate 2", {"point": "saddle 3", "what": "Between the two ends of its descents, H22 moves from O8 to Si4.", "unstable_mode_per_cm": "1362i", "that_mode_mostly_changes": ["O8–H22", "Si4–H22"], "free_energy_at_25_C_kJ_per_mol": {"ωB97M-V": 28.2, "PBE0-D3(BJ)": 37.8, "r²SCAN-D4": 28.0, "LC-ωPBE-D3(BJ)": 47.7, "CCSD(T)": 39.2, "ωB97M-V in C-PCM": 20.9}, "energy_without_thermal_terms_by_ωB97M-V_kJ_per_mol": -19.3, "centre": "Si2", "centre's_charge": 1.26, "centre's_neighbours": [{"atoms": "Si2–Si4", "group": "SiH₃, which leaves", "length_ang": 4.041, "bond_order": 0, "charge": 0.07}, {"atoms": "Si2–F1", "group": "F", "length_ang": 1.635, "bond_order": 0.61, "charge": -0.59, "hydrogen_bonds_accepted": 0, "angle_from_the_leaving_atom": 163}, {"atoms": "Si2–Si3", "group": "SiH₃", "length_ang": 2.344, "bond_order": 0.95, "charge": 0.33, "angle_from_the_leaving_atom": 79}, {"atoms": "Si2–O5", "group": "O(N)", "length_ang": 1.662, "bond_order": 0.73, "charge": -0.64, "hydrogen_bonds_accepted": 1, "angle_from_the_leaving_atom": 84}, {"atoms": "Si2–H10", "group": "H", "length_ang": 1.475, "bond_order": 0.89, "charge": -0.17, "angle_from_the_leaving_atom": 59}], "other_changing_bonds": [{"atoms": "Si4–H22", "length_ang": 1.795, "bond_order": 0.62}, {"atoms": "O8–H22", "length_ang": 1.304, "bond_order": 0.34}], "other_imaginary_modes_counted_as_real_per_cm": ["25i"]}, "the products' complex"], "barrier_at_25_C_kJ_per_mol": {"ωB97M-V": 61.0, "PBE0-D3(BJ)": 65.4, "r²SCAN-D4": 55.4, "LC-ωPBE-D3(BJ)": 75.4, "CCSD(T)": 63.7, "ωB97M-V in C-PCM": 56.5}}, "net_reaction": {"about": "That bond's reaction with the neutral reagent, between separate molecules in the continuum with no explicit water, each at 1 mol/L but for water, which is pure. Against eight measured equilibria, ωB97M-V's net reactions are 28 kJ/mol (109%) too favourable for the four in which HF replaces a borate's OH, and 6 (47%) off on average for the rest.", "smiles": "F[SiH]([SiH3])[SiH3] + NO >> NO[SiH](F)[SiH3] + [SiH4]", "free_energy_at_25_C_kJ_per_mol": {"ωB97M-V": -101.9, "PBE0-D3(BJ)": -78.8, "r²SCAN-D4": -94.7, "LC-ωPBE-D3(BJ)": -86.1, "CCSD(T)": -97.5, "ωB97M-V in C-PCM": -103.4}, "energy_without_thermal_terms_by_ωB97M-V_kJ_per_mol": -100.1}, "other_saddles_or_held_points": {"about": "These are the structures' own B3LYP-D4 energies, with no thermal terms, above the reactants' complex. None is on the paths above.", "list": [{"between": ["the products' complex", "an intermediate with the bond broken and a new group on the centre"], "is_a_saddle": true, "energy_kJ_per_mol": -11.2, "changing_bonds_ang": ["Si–H 1.93", "N–H 1.26"]}, {"between": ["intermediate 1", "an adduct"], "is_a_saddle": true, "energy_kJ_per_mol": 8.7, "changing_bonds_ang": ["Si–O 1.97", "N–H 1.30", "O–H 1.19"]}, {"between": ["an intermediate with the bond broken and a new group on the centre", "an adduct"], "is_a_saddle": true, "energy_kJ_per_mol": 13.4, "changing_bonds_ang": ["Si–Si 2.79"]}]}, "starts_in_the_search": 7874, "series": ["Si(SiH₃)–SiH₃, with H or F on the centre, in which what changes is the number of F groups on the centre", "SiH(SiH₃)F–SiH₃ with each etchant"], "structures_ang": {"the separate cluster": ["F -0.343 1.756 -1.430", "Si 0.253 0.349 -0.811", "Si -1.535 -1.158 -0.560", "Si 1.355 0.847 1.206", "H 1.220 -0.153 -1.822", "H -0.989 -2.445 -0.057", "H -2.519 -0.628 0.420", "H -2.216 -1.387 -1.861", "H 1.949 -0.410 1.734", "H 0.391 1.387 2.200", "H 2.435 1.843 0.982"], "the reactants' complex": ["F 0.803 -3.179 -2.026", "Si 0.797 -1.697 -1.256", "Si -1.481 -1.168 -1.044", "Si 2.094 -0.306 -2.631", "O 0.951 0.480 0.097", "N 0.402 1.782 -0.100", "O -1.581 2.524 1.852", "O -1.926 0.183 3.084", "O 0.473 -0.181 2.557", "H 1.449 -2.024 0.034", "H -1.743 0.225 -1.493", "H -1.927 -1.300 0.367", "H -2.306 -2.080 -1.883", "H 2.359 -0.961 -3.941", "H 1.393 0.977 -2.895", "H 3.402 -0.006 -1.991", "H 1.199 2.395 -0.297", "H -0.132 1.731 -0.973", "H -0.869 2.308 1.203", "H -1.758 1.649 2.316", "H -0.577 -0.073 2.789", "H -2.449 -0.390 2.506", "H 0.678 -1.121 2.663", "H 0.748 0.232 1.062"], "held point 1": ["F -1.701 -2.752 2.330", "Si -0.950 -1.569 1.456", "Si 0.592 -0.505 2.880", "Si 0.138 -2.614 -0.349", "O -0.210 1.486 -0.622", "N 1.192 1.556 -0.884", "O -1.416 0.024 -2.352", "O -0.874 2.592 1.595", "O 1.266 0.416 -3.367", "H -2.038 -0.661 1.021", "H 1.443 0.412 2.080", "H 1.461 -1.543 3.495", "H -0.083 0.256 3.962", "H -0.826 -3.158 -1.338", "H 1.041 -1.643 -1.012", "H 0.955 -3.735 0.188", "H 1.677 1.066 -0.123", "H 1.476 2.538 -0.788", "H -2.065 0.602 -2.779", "H -0.940 0.620 -1.658", "H -0.603 2.158 0.703", "H -1.239 3.455 1.353", "H 0.330 0.138 -3.325", "H 1.375 0.860 -2.468"], "intermediate 1": ["F 0.967 -2.951 -2.192", "Si 0.819 -1.616 -0.999", "Si -1.333 -2.417 -0.449", "Si 1.054 -0.113 -2.802", "O 0.753 -0.169 0.165", "N 0.853 -0.458 1.555", "O -0.782 3.558 1.580", "O 1.156 1.964 2.914", "O -1.268 1.537 -0.191", "H 1.985 -2.163 -0.238", "H -1.964 -1.745 0.727", "H -1.358 -3.883 -0.169", "H -2.258 -2.200 -1.599", "H 2.328 -0.375 -3.535", "H -0.040 -0.318 -3.796", "H 1.053 1.336 -2.456", "H 0.029 -1.012 1.823", "H 1.659 -1.087 1.672", "H -1.575 3.683 2.123", "H -1.024 2.845 0.935", "H 1.038 1.091 2.448", "H 0.492 2.555 2.499", "H -2.070 1.044 0.037", "H -0.518 0.892 -0.052"], "held point 2": ["F -0.260 2.625 -2.632", "Si -0.470 1.301 -1.687", "Si 0.309 -0.527 -2.931", "Si -1.726 -2.002 -0.248", "O 0.392 1.583 -0.289", "N 1.817 1.361 -0.446", "O -0.480 1.806 2.306", "O 0.706 -0.383 3.444", "O 1.431 -1.319 0.891", "H -1.880 1.359 -1.262", "H 1.309 -1.334 -2.199", "H 0.965 0.011 -4.160", "H -0.828 -1.374 -3.369", "H -2.454 -2.317 1.060", "H -2.943 -1.471 -1.003", "H -1.767 -3.420 -0.822", "H 2.242 2.143 0.059", "H 1.984 0.512 0.113", "H 0.548 -1.418 0.448", "H -0.163 2.660 2.635", "H -0.181 1.764 1.368", "H 0.248 0.424 3.101", "H 0.000 -0.932 3.817", "H 1.201 -1.051 1.809"], "intermediate 2": ["F -0.389 1.949 -2.203", "Si -0.691 0.814 -1.037", "Si 0.000 -1.204 -1.989", "Si -2.045 -1.485 0.822", "O 0.194 1.385 0.269", "N 1.624 1.221 0.187", "O -0.944 1.390 2.825", "O 2.960 1.154 -2.311", "O 1.198 -1.270 1.807", "H -2.098 1.071 -0.685", "H 1.005 -1.890 -1.144", "H 0.631 -0.959 -3.322", "H -1.172 -2.084 -2.220", "H -2.194 -2.912 1.338", "H -2.700 -0.777 2.011", "H -3.242 -1.466 -0.112", "H 1.993 2.054 0.653", "H 1.817 0.423 0.810", "H 0.316 -1.272 1.358", "H -1.572 0.656 2.715", "H -0.500 1.433 1.951", "H 2.462 1.173 -1.454", "H 2.340 1.518 -2.960", "H 1.007 -0.922 2.692"], "saddle 1": ["F 2.097 -1.065 2.596", "Si 1.416 -1.062 1.107", "Si 1.716 -3.191 0.167", "Si -3.211 0.093 -1.189", "O -0.219 -0.886 1.310", "N -0.755 0.443 1.461", "O 1.424 2.271 -1.444", "O 0.167 -0.222 -1.883", "O 0.779 2.754 1.182", "H 2.021 0.105 0.444", "H 1.780 -3.086 -1.312", "H 2.983 -3.778 0.673", "H 0.579 -4.064 0.553", "H -4.233 0.185 -0.054", "H -3.802 -1.157 -1.843", "H -3.891 1.108 -2.109", "H 0.281 1.906 1.354", "H -1.305 0.398 2.325", "H 1.216 2.503 -0.504", "H 1.019 2.975 -1.972", "H 0.585 0.654 -1.727", "H 1.559 2.712 1.756", "H -1.441 0.510 0.684", "H -0.767 -0.106 -1.575"], "intermediate 3": ["F 1.380 -2.167 2.201", "Si 0.775 -1.404 0.775", "Si 2.866 -0.375 0.441", "Si -2.980 -1.282 -1.529", "O -0.408 -0.649 1.737", "N -1.151 0.504 1.337", "O 0.564 1.865 -1.622", "O 0.094 -0.646 -0.869", "O 0.435 2.696 0.941", "H 0.381 -2.701 0.183", "H 3.948 -1.398 0.513", "H 3.037 0.357 -0.843", "H 3.119 0.597 1.544", "H -4.104 -0.910 -0.568", "H -3.354 -2.745 -1.724", "H -3.607 -0.729 -2.802", "H -0.143 1.890 1.127", "H -1.776 0.664 2.132", "H 0.627 2.286 -0.725", "H 1.453 1.930 -2.002", "H -0.906 -0.857 -1.115", "H 1.243 2.558 1.457", "H -1.765 0.215 0.561", "H 0.274 0.301 -1.148"], "saddle 2": ["F 0.720 -1.729 2.857", "Si 0.433 -1.261 1.205", "Si 2.701 -0.648 1.032", "Si -2.761 -1.368 -1.701", "O -0.713 -0.141 1.798", "N -1.190 0.967 1.033", "O 1.025 1.330 -1.885", "O 0.101 -0.866 -0.602", "O 0.847 2.688 0.445", "H -0.093 -2.612 0.896", "H 3.561 -1.844 1.271", "H 3.128 -0.068 -0.271", "H 3.050 0.339 2.093", "H -3.911 -0.563 -1.122", "H -3.335 -2.763 -1.543", "H -3.028 -1.149 -3.177", "H 0.064 2.098 0.681", "H -1.882 1.398 1.652", "H 1.057 1.942 -1.105", "H 1.951 1.184 -2.132", "H -0.941 -1.057 -1.022", "H 0.489 3.587 0.408", "H -1.730 0.586 0.244", "H 0.454 -0.050 -1.055"], "the products' complex": ["F -0.397 -2.936 -1.288", "Si -0.529 -1.178 -1.146", "Si -1.700 -1.534 0.877", "Si 1.987 -1.678 2.402", "O -0.738 0.600 -0.918", "N -0.320 1.446 -1.991", "O -0.460 4.043 -1.075", "O 1.154 -0.999 -1.229", "O -0.300 2.271 1.202", "H -1.223 -1.123 -2.471", "H -3.057 -2.085 0.571", "H -1.927 -0.340 1.740", "H -1.037 -2.558 1.736", "H 1.910 -2.746 1.378", "H 3.392 -1.210 2.520", "H 1.541 -2.215 3.711", "H -0.893 1.198 -2.807", "H 0.641 1.176 -2.232", "H 0.365 4.482 -1.329", "H -0.400 3.124 -1.480", "H 1.619 -1.836 -1.366", "H -0.301 3.075 0.648", "H -0.454 1.561 0.530", "H 1.123 -0.538 2.016"], "saddle 3": ["F 0.506 -2.200 -3.077", "Si 0.657 -1.100 -1.877", "Si 2.186 -1.974 -0.329", "Si 1.612 2.211 0.233", "O -0.839 -0.896 -1.182", "N -1.164 -1.997 -0.290", "O -2.565 1.333 -0.906", "O -1.252 1.913 1.376", "O -1.479 -0.549 2.335", "H 0.922 0.182 -2.554", "H 1.854 -1.507 1.038", "H 2.121 -3.458 -0.372", "H 3.567 -1.554 -0.677", "H 2.688 2.716 1.168", "H 2.251 0.944 -0.289", "H 1.779 3.134 -0.952", "H -2.059 -2.347 -0.645", "H -1.361 -1.536 0.612", "H -2.156 1.639 -0.052", "H -2.024 0.551 -1.132", "H -1.398 2.676 1.956", "H -0.041 2.058 0.914", "H -2.381 -0.647 2.674", "H -1.422 0.407 2.028"]}, "run_times": ["search by a learned potential (OrbMol-v2) plus a model of solvation (24 atoms): 639 s on 32 vCPUs (Intel Xeon).", "convergence of saddles, with the descents to their ends, by B3LYP-D4 in C-PCM water, in PySCF, 8 runs (24 atoms): 364 to 810 s each on 8 vCPUs (AMD EPYC, Intel Xeon).", "relaxation of the lowest candidates by B3LYP-D4 in C-PCM water, in PySCF, 5 runs (24 atoms): 325 to 543 s each on 8 vCPUs (AMD EPYC).", "vibrations by B3LYP-D4 in C-PCM water, in PySCF, 10 runs (24 atoms): 505 to 925 s each on 16 vCPUs (AMD EPYC, Intel Xeon).", "def2-TZVPD single points in PySCF, in four functionals in SMD water, and in ωB97M-V also in C-PCM and a vacuum, 17 runs (5 to 24 atoms): 28 to 890 s each on 4 vCPUs (AMD EPYC, Intel Xeon).", "search by a learned potential (OrbMol-v2) plus a model of solvation, 3 runs (11 to 13 atoms): 21 to 217 s each on 16 vCPUs (AMD EPYC, Intel Xeon).", "relaxation of the lowest candidates by B3LYP-D4 in C-PCM water, in PySCF, 5 runs (5 to 13 atoms): 15 to 147 s each on 4 vCPUs (AMD EPYC, Intel Xeon).", "vibrations by B3LYP-D4 in C-PCM water, in PySCF, 5 runs (5 to 13 atoms): 13 to 182 s each on 4 vCPUs (AMD EPYC, Intel Xeon).", "search by a learned potential (OrbMol-v2) plus a model of solvation, 2 runs (5 atoms): 16 to 72 s each on 4 vCPUs (AMD EPYC)."]}